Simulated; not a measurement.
{"formula": "Rb2U3Se8", "space_group": "C2/m", "property": "effective masses", "method": {"name": "r²SCAN+rVV10 without spin–orbit coupling or phonons, as the bare bands' conductivity masses, averaged over each edge's carriers at 300 K", "program": "The DFT code and BoltzTraP2 26.3.1", "known_error": "We have no test on magnets or on f bands, whose masses depend strongly on the functional."}, "notes": ["A carrier's mass is the harmonic mean over directions.", "The distance to the next band is the least at one k-point, among the states within 0.1 eV of the edge.", "A density-of-states mass is that of one band with both spins which would hold as many carriers.", "The moments are held in their order, which a real crystal may have lost at 300 K. Another order, even of nearly the same energy, can halve or double a heavy mass.", "Values are capped at 50 mₑ. A heavier mass is only rough, and the interpolation's noise can make it far too light.", "In reality an actinide's 5f bands are much changed by spin–orbit coupling and by correlation, which are left out, so the figures for any edge that is made of them are only a rough guide.", "Coordinates of k are in the reciprocal axes of the conventional cell.", "The remaining notes are on the crystal's structure and ground state.", "A partly filled 5f shell has several states in r²SCAN, and a calculation can end in one that is up to 0.1 eV per atom above the lowest, with another gap and another ranking of the magnetic orders.", "The ground state's moments on uranium are the spins alone, without the orbital moments that spin–orbit coupling brings. The real moments on uranium, and their order, may be quite different, or they may vanish.", "r²SCAN puts the filled 5f levels of uranium too high and the empty ones too low, so the real gap may be much wider than r²SCAN's.", "The ground state's two gaps alone don't show whether spin–orbit coupling has inverted the bands.", "r²SCAN+rVV10 can choose the wrong magnetic order, or give one to a crystal that really has none."], "caution": "Some of these results are doubtful; see the notes after them.", "values": {"electron_mass_mₑ": 0.77, "electron_masses_by_direction_mₑ": {"along b": 0.26, "at 22° from [10−1]": "over 50", "at 22° from [101]": "over 50"}, "electron_density_of_states_mass_mₑ": 3.6, "effective_density_of_conduction_states_at_300_K_per_cm3": 1.7e+20, "conduction_bottom_at": "zone-boundary point k = (0.5, 0.5, −0.5)", "distance_to_the_next_conduction_band_of_its_spin_eV": 0.32, "distance_to_the_conduction_bottom_of_the_other_spin_eV": 0.34, "hole_mass_mₑ": 1.3, "hole_masses_by_direction_mₑ": {"along b": 0.45, "along c": 23, "normal to the bc plane": "over 50"}, "hole_density_of_states_mass_mₑ": 3.0, "effective_density_of_valence_states_at_300_K_per_cm3": 1.3e+20, "valence_top_at": "zone-boundary point k = (0.5, 0.5, −0.5)", "distance_to_the_next_valence_band_of_its_spin_eV": 0.46, "distance_to_the_valence_top_of_the_other_spin_eV": 0.77}, "structure": {"cell": {"a": 16.164, "b": 8.383, "c": 7.205, "beta": 107.96}, "sites": [["Rb", "4i", 0.2665, 0, 0.8339], ["U", "2a", 0, 0, 0], ["U", "4h", 0, 0.2584, 0.5], ["Se", "4i", 0.0972, 0, 0.397], ["Se", "4i", 0.3929, 0, 0.5364], ["Se", "8j", 0.095, 0.2289, 0.8901]], "relaxed_in": "r²SCAN+rVV10", "starting_structure": "a calculated one from the Alexandria database"}, "ground_state": {"method": "r²SCAN+rVV10", "program": "dft", "energy_above_hull_meV_per_atom": 63, "magnetic_order": "ferrimagnetic", "kind_of_order_is_decided_in_this_method": false}, "notes_on_the_results": {"notes": ["Spin–orbit coupling, which is left out, takes much of r²SCAN+rVV10's gap, so the real masses may be far from these, and even several times lighter.", "Electrons, whose edge lies at the zone-boundary point k = (0.5, 0.5, −0.5): 0.26 mₑ along b, 410 at 22° from [10−1] and 750 at 22° from [101], with a harmonic mean of 0.77. Their density-of-states mass, that of one band with both spins which would hold as many carriers as all their valleys do, is 3.64 mₑ. At the edge's own wavevector, the next band of its spin lies 0.55 eV higher. Among the states within 0.1 eV of the edge, that vertical distance falls to about 0.32 eV. The other spin's edge lies about 0.34 eV higher.", "Holes, whose edge lies at the zone-boundary point k = (0.5, 0.5, −0.5): 0.45 mₑ along b, 22.7 along c and 1900 normal to the bc plane, with a harmonic mean of 1.32. Their density-of-states mass, that of one band with both spins which would hold as many carriers as all their valleys do, is 2.99 mₑ. At the edge's own wavevector, the next band of its spin lies 0.57 eV lower. Among the states within 0.1 eV of the edge, that vertical distance falls to about 0.46 eV. The other spin's edge lies about 0.77 eV lower.", "The gap of these bands, 0.11 eV, is well under HSE06's, 0.42, so a light band's mass is probably too light.", "The remaining notes are on the crystal's structure and ground state.", "The magnetic order is undecided, since the lowest states are too close to rank with confidence."]}, "run_times": {"this_property": ["r²SCAN+rVV10 single point with band energies, 7 runs (13 atoms, 96 k-points, spin-polarised): from 32 s (bands at 214 k-points) to 3.8 min (bands at 320 k-points) on 16 vCPUs, summing to 9.2 min.", "BoltzTraP2, band interpolation and Boltzmann transport (13 atoms, 5 bands, 758 irreducible k-points): 21 s on 4 vCPUs (Intel Xeon).", "Together these used 2.5 vCPU-hours."]}}